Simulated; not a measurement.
{"formula": "KLiFeCl5", "space_group": "C2/c", "property": "effective masses", "method": {"name": "r²SCAN+U+rVV10 without spin–orbit coupling or phonons, as the bare bands' conductivity masses, averaged over each edge's carriers at 300 K", "program": "The DFT code and BoltzTraP2 26.3.1"}, "notes": ["A carrier's mass is the harmonic mean over directions.", "The distance to the next band is the least at one k-point, among the states within 0.1 eV of the edge.", "The moments are held in their order, which a real crystal may have lost at 300 K. Another order, even of nearly the same energy, can halve or double a heavy mass.", "Values are capped at 50 mₑ. A heavier mass is only rough, and the interpolation's noise can make it far too light.", "These masses can depend strongly on the U, and with the same U two codes differed by a quarter in one of our tests. Real carriers in such a crystal may hop as small polarons, which are left out.", "The remaining notes are on the crystal's structure and ground state.", "In our tests on five chlorides and bromides, the gap in r²SCAN with a U was up to 1.5 eV too narrow.", "r²SCAN+U+rVV10 can choose the wrong magnetic order, or give one to a crystal that really has none."], "caution": "Some of these results are doubtful; see the notes after them.", "values": {"electron_mass_mₑ": "over 50", "electron_masses_by_direction_mₑ": {"at 5° from c": 44, "at 5° from the normal to the bc plane": "over 50", "along b": "over 50"}, "electron_density_of_states_mass_mₑ": 22, "effective_density_of_conduction_states_at_300_K_per_cm3": 2.7e+21, "distance_to_the_next_conduction_band_of_its_spin_eV": 0.0, "hole_mass_mₑ": 12, "hole_masses_by_direction_mₑ": {"at 6° from [101]": 5.0, "at 4° from [10−1]": 28, "along b": 42}, "hole_density_of_states_mass_mₑ": 8.8, "effective_density_of_valence_states_at_300_K_per_cm3": 6.6e+20, "distance_to_the_next_valence_band_of_its_spin_eV": 0.0}, "structure": {"cell": {"a": 8.886, "b": 11.503, "c": 8.578, "beta": 110.11}, "sites": [["K", "4e", 0, 0.3299, 0.25], ["Li", "4a", 0, 0, 0], ["Fe", "4e", 0, 0.6756, 0.25], ["Cl", "4e", 0, 0.067, 0.25], ["Cl", "8f", 0.1265, 0.2144, 0.624], ["Cl", "8f", 0.1686, 0.434, 0.9447]], "relaxed_in": "r²SCAN+U+rVV10 (U = 2.5 eV on Fe)", "starting_structure": "a calculated one from the Alexandria database"}, "ground_state": {"method": "r²SCAN+U+rVV10", "program": "dft", "energy_above_hull_meV_per_atom": 51, "magnetic_order": "antiferromagnetic"}, "notes_on_the_results": {"notes": ["Electrons: 44.0 mₑ at 5° from c, 170 at 5° from the normal to the bc plane and 290 along b, with a harmonic mean of 94. Their density-of-states mass, with all bands and valleys, is 22.5 mₑ. At the edge's own wavevector, the next band of its spin lies 0.02 eV higher. Among the states within 0.1 eV of the edge, that vertical distance falls to zero.", "The magnetic cell is twice as large as the crystal's primitive cell. That folds the bands, so the next band can be the same one, brought from another wavevector."], "on_the_method": {"known_error": "We have no test on magnets or on bands as narrow as its electrons' and holes', whose masses depend strongly on the functional and the U, and whose real carriers often hop as small polarons."}}, "run_times": {"this_property": ["r²SCAN+U+rVV10 single point with band energies, 7 runs (32 atoms, 48 k-points, spin-polarised): from 43 s (bands at 12 k-points) to 3.9 min (bands at 160 k-points) on 16 vCPUs (Intel Xeon), summing to 19 min.", "BoltzTraP2, band interpolation and Boltzmann transport (32 atoms, 36 bands, 162 irreducible k-points): 6 s on 4 vCPUs (Intel Xeon).", "Together these used 5.0 vCPU-hours."]}}